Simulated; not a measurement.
{"film": "amorphous Ga–Zn oxide (Ga:Zn = 1:5)", "defect": "an oxygen vacancy", "series": "Oxygen vacancies in amorphous Ga–Zn oxide (Ga:Zn = 1:5), from site to site", "method": "Plane-wave PAW DFT in our DFT code, at the one k-point (¼, ¼, ¼) and at the film's own fixed lattice. r²SCAN found the structures, with the middle of a smooth cutoff at 330 eV in the searches and then at 540 eV. HSE06, DD-PBE0 and HISS are single points at those structures, at 510 eV. DD-PBE0 has 1/ε∞ = 0.288 of exact exchange, by the film's calculated ε∞, and HISS is a double range-separated hybrid. An even number of electrons was relaxed without spin, and then tested for a lower magnetic state in r²SCAN, but in the hybrids only at saddles with a narrow gap. \"HSE06, relaxed\" is no single point, but has each structure converged again in HSE06. At each charge DFT relaxed starting structures about the site, and for a full shell that stayed there a learned potential proposed more. The lowest form at the site was taken, which needn't be the lowest in the cell. Where hops were searched, it then settled, step by step, into any lower minimum that it reaches with its electrons kept, either over less than 0.2 eV or, if that minimum is no hop away, by a way no higher than its lowest hop. Values are for the settled form unless they say otherwise. A vacancy lies at that O site of the perfect film which is left over when all O are matched to those by the least movement, so it can move while trapped electrons stay on some of the same metals. An ionised one often settles at another site, and its main level then includes that move. Annealing, which wasn't done, would let an ionised one find lower sites and the glass close up further about it, and so raise its levels. A formation energy has the Fermi level at the conduction edge, counts O from ½O₂ and H from ½H₂ at rest, and has Kumagai and Oba's correction for a charge's images. A level (q/q′) is the Fermi level at which those charges tie. Levels are counted from the same method's conduction edge in the perfect cell, with its atoms at rest, so a negative one is in the gap and a positive one in the band. That edge is at Γ, from a 2×2×2 mesh. Electrons that spread over more than a quarter of the atoms are the band's, and give no value. Atoms' shares and charges, lengths and harmonic wavenumbers are r²SCAN's. A free energy adds the ideal gas and three modes for each atom that comes or goes, and no other change in the film's vibrations or edges. To see whether the glass itself had relaxed, each full shell's form was undone, with any missing O put back in the best of up to 25 holes. A form one hop away wasn't, and may include such a gain. It's the end of one of the lowest few hops, and others may end lower. In, Ga and Zn count as bonded to O within 2.65, 2.35 and 2.5 Å, and to H within 2.45, 2.2 and 2.25. A bond to O is broken or made if it passes that by 0.15 Å on both sides. Coordinates are in Å from the O, the vacant site, the H or the middle of two H.", "film's_making": "The film is modelled by 7 cubic, periodic and stoichiometric cells of 150 atoms, with no surface and no hydrogen of their own. A learned potential cooled each from a melt, at 30 K/ps from 1,900 to 700 K, at no pressure. Most compositions were cooled more slowly, but those like this one then tend to crystallise. 1 more of this film's cells was dropped for beginning to crystallise. r²SCAN relaxed the cells to zero pressure, though a cube keeps a shear stress of about 1 GPa, and aged them: it put a vacancy (neutral, and +2) or a proton at each O, or a hydride beside each metal atom, relaxed, undid that and relaxed again, and kept any form that was over 0.04 eV lower with no O–O or metal–metal bond. A wider search can still find lower ones. A sputtered or ALD film isn't made so, and its structure may differ.", "known_errors": "At 34 sites r²SCAN's search was repeated with twice the effort and another seed. Of their 60 forms, 49 kept their energy within 0.05 eV. Seven came out lower, by up to 0.4 eV (about 30% of r²SCAN's gap), and four higher, by up to 0.75. Forms in five compositions were relaxed again in cells eight times as large, in r²SCAN at the lower cutoff and with no new search. Some bare vacancies then gave their electrons to the band, and fell by 0.4 to 1.5 eV (30% of r²SCAN's gap or more), so the small cell can hold forms that a film wouldn't. They were all three neutral ones whose filled level lay within 0.3 eV of the conduction edge, three of 13 from there to 0.7, and seven of nine at +1 within 0.6, but none of 13 deeper forms. With electrons kept at the defect, 39 levels moved by 0.05 eV (root mean square; 4% of that gap), and 81 formation energies by 0.06, but 20 others, in which more than five atoms move over 0.5 Å, by 0.18 (15%). At the same structures, 16 r²SCAN levels differed in VASP by 0.04 eV, and 40 formation energies by 0.07 (root mean squares; 3 and 5% of the gap). From each method's conduction edge, 29 levels lay on average 0.57 eV higher in r²SCAN than in the RPA with G₀W₀'s edge, and 0.40 higher in HSE06 (19 and 14% of G₀W₀'s gap). DD-PBE0's and HISS's differed from the RPA's by 2 and 5% of it (root mean squares), though their gaps are 17% wider. Where the ionised vacancy barely stays at its site, how far it settles depends on the search. ", "lab_check": "We found no measured thermodynamic level or formation energy of this defect in an amorphous film, so those and their trends with composition are unchecked. In crystalline ZnO, each method makes the vacancy deep, with no stable +1 charge, as is observed. Its filled level's depth there was 32% (1.0 eV) less than its absorption peak's energy in HSE06, which misses our bar of 0.8 eV, and 9 to 11% less in DD-PBE0 and HISS. With no bar set, 53 neutral vacancies' filled levels in amorphous InGaZnO₄ were compared with the mean optical depths of states in two sorts of transistor, which were put down to vacancies only by comparison with DFT. On average HSE06's were 17 and 31% too shallow, DD-PBE0's 36 and 13% too deep, and HISS's within 15%. HSE06's gap of amorphous InGaZnO₄ is 21% under measured ones, and DD-PBE0's and HISS's are 8 to 9% over.", "cell": {"atoms": "Ga12 Zn60 O78", "side_Å": 12.43, "film's_density_g/cm³": 5.27}, "site": "cell 1, site 130 (GaZn3), an O that was chosen at random, apart from its cell's others", "that_O_in_the_perfect_film": {"its_metals_(and_how_many_O_each_has)": "Zn at 1.91 Å (4 O), Zn at 1.95 Å (4 O), Zn at 2.00 Å (4 O), Ga at 2.08 Å (5 O)", "Bader_charge_e": -1.3, "electron's_potential_energy_over_the_mean_at_O_eV": 0.2, "atoms_within_3.5_Å_xyz": "O 0.00 0.00 0.00; Zn 0.34 1.85 0.32; Zn 1.15 -0.80 -1.35; Zn -0.31 -1.25 1.53; Ga -2.02 0.50 -0.06; O -2.19 -0.71 1.36; O -1.55 2.33 0.27; O -2.24 -0.33 -1.73; O 0.67 -2.61 -1.56; O 1.62 2.43 -1.16; O 0.88 -0.60 3.00; O 0.74 -0.26 -3.20; O 1.64 2.48 1.56; Zn -1.10 0.17 -3.19; O 3.14 -0.89 -0.94; O -0.37 -3.22 1.25"}, "cell's_gap_eV": {"r²SCAN": 1.38, "HSE06": 2.58, "DD-PBE0": 3.65, "HISS": 3.5, "HSE06, relaxed": 2.58}, "calculated_static_permittivity_in_the_correction": 11.1, "charges": [{"charge": "+2", "starting_structures": "28, of which 2 went to another place or bonding", "film's_change": {"furthest_move": "O by 1.67 Å", "move_over_0.5_Å": "3 O, 4 Zn and 1 Ga", "bonds_broken": "1 Ga–O and 4 Zn–O", "bonds_made": "1 Ga–O and 6 Zn–O"}, "atoms_within_3.5_Å_xyz": "Zn 0.20 2.10 0.11; O 1.21 1.23 -1.35; Zn 1.29 -0.72 -1.66; Zn -0.37 -1.45 1.74; Ga -2.32 0.59 -0.10; O -1.99 -0.75 1.13; O -1.64 2.23 0.41; O -2.24 -0.28 -1.72; O 0.70 -2.49 -1.38; O 0.88 -0.58 2.91; O 1.61 2.40 1.34; Zn 1.34 1.35 2.90", "formation_energy_eV": {"r²SCAN": 3.55, "HSE06": 3.9, "DD-PBE0": 4.83, "HISS": 4.75, "HSE06, relaxed": 3.91}, "of_which_the_images'_correction_in_r²SCAN_eV": 0.59, "a_lower_form_one_hop_away": {"hop": "the vacancy moves", "barrier_in_r²SCAN_eV": 1.39, "formation_energy_eV": {"r²SCAN": 2.63, "HSE06": 3.03, "DD-PBE0": 3.98, "HISS": 4.03, "HSE06, relaxed": 3.04}}}, {"charge": "+1", "starting_structures": "4, of which 3 gave electrons to the conduction band", "trapped_electrons": {"of_the_highest_filled_level": "Zn with 3 O has 23% (and gains 0.35 e), Zn with 3 O has 18% (and gains 0.25 e)", "closest_of_those_metals": "Zn–Zn at 2.65 Å, against 3.23 in the perfect film"}, "film's_change": {"furthest_move": "O by 0.87 Å", "move_over_0.5_Å": "1 O and 2 Zn", "bonds_broken": "2 Zn–O"}, "trapped_electrons'_Kohn–Sham_level_eV": {"r²SCAN": -0.88, "HSE06": -1.58, "DD-PBE0": -2.55, "HISS": -2.17, "HSE06, relaxed": -1.5}, "formation_energy_eV": {"r²SCAN": 3.89, "HSE06": 4.02, "DD-PBE0": 4.55, "HISS": 4.67, "HSE06, relaxed": 4.03}, "of_which_the_images'_correction_in_r²SCAN_eV": 0.13}, {"charge": "0", "starting_structures": "35, of which 5 gave electrons to the conduction band", "trapped_electrons": {"of_the_highest_filled_level": "Zn with 3 O has 16% (and gains 0.50 e), Zn with 3 O has 14% (and gains 0.39 e), Zn with 3 O has 12% (and gains 0.32 e)", "closest_of_those_metals": "Zn–Zn at 2.49 Å, against 3.23 in the perfect film"}, "film's_change": {"furthest_move": "Zn by 0.67 Å", "move_over_0.5_Å": "2 Zn", "bonds_broken": "1 Zn–O", "bonds_made": "1 Zn–O"}, "atoms_within_3.5_Å_xyz": "Zn 0.47 1.21 0.11; Zn -0.08 -1.12 1.10; Zn 1.13 -0.81 -1.19; Ga -2.24 0.62 -0.07; O -2.00 -0.68 1.21; O -1.36 2.22 0.21; O -2.26 -0.26 -1.71; O 0.92 -0.63 2.80; O 1.51 2.22 1.41; O 1.60 2.36 -1.20; O 0.72 -2.60 -1.56; O 0.77 -0.25 -3.07; Zn -1.07 0.20 -3.15; O -0.29 -3.13 1.19; O 3.21 -0.95 -0.93", "trapped_electrons'_Kohn–Sham_level_eV": {"r²SCAN": -1.02, "HSE06": -1.78, "DD-PBE0": -2.74, "HISS": -2.35, "HSE06, relaxed": -1.7}, "formation_energy_eV": {"r²SCAN": 3.25, "HSE06": 3.11, "DD-PBE0": 3.19, "HISS": 3.47, "HSE06, relaxed": 3.1}}], "level_(+2/0)_from_the_conduction_edge_eV": {"r²SCAN": -0.15, "HSE06": -0.39, "DD-PBE0": -0.82, "HISS": -0.64, "HSE06, relaxed": -0.4}, "that_level_with_the_lower_forms_one_hop_away_eV": {"r²SCAN": 0.31, "HSE06": 0.04, "DD-PBE0": -0.4, "HISS": -0.28, "HSE06, relaxed": 0.03}, "stable_charge_at_the_conduction_edge,_before_any_hop": {"r²SCAN": "0", "HSE06": "0", "DD-PBE0": "0", "HISS": "0", "HSE06, relaxed": "0"}, "those_methods_agree_on_it": true, "levels_with_every_charge_at_the_chosen_site_eV": {"(+2/+1)": {"r²SCAN": 0.33, "HSE06": 0.12, "DD-PBE0": -0.28, "HISS": -0.08, "HSE06, relaxed": 0.11}, "(+1/0)": {"r²SCAN": -0.64, "HSE06": -0.91, "DD-PBE0": -1.35, "HISS": -1.21, "HSE06, relaxed": -0.92}}, "correlation_energy_U_there,_the_second_electron's_level_less_the_first's_eV": {"r²SCAN": -0.97, "HSE06": -1.03, "DD-PBE0": -1.07, "HISS": -1.13, "HSE06, relaxed": -1.03}, "notes": ["At charge +2, the film doesn't go back once the defect is undone, but in r²SCAN stays 0.38 eV over where it began.", "In r²SCAN, HSE06 and relaxed HSE06, the other charge is the stable one after that hop."], "note_on_the_runs": "A run of rough relaxations has up to four, with the time of all and the steps of the longest.", "run_times": ["rough r²SCAN relaxations of a search, in our DFT code, 28 runs (149 to 150 atoms): 87 to 1,560 s each on 4 vCPUs (AMD EPYC, Intel Xeon).", "relaxations with a learned potential, and not DFT, 2 runs (149 atoms): 4 s each on one shared H100.", "r²SCAN relaxation and single point, in our DFT code, 5 runs (149 to 150 atoms): 119 to 244 s each on 8 vCPUs (AMD EPYC).", "single points in HSE06, DD-PBE0, HISS, with the search for lower states, in our DFT code, 3 runs (149 atoms): 41 to 87 s each on one H100.", "HSE06 relaxation and single point, in our DFT code, 3 runs (149 atoms): 20 to 44 s each on one H100.", "the molecule O₂ in each method, in our DFT code (2 atoms): 270 s on 8 vCPUs (AMD EPYC).", "r²SCAN force constants by finite differences, in our DFT code (150 atoms): 160 s on 8 vCPUs (AMD EPYC).", "rough r²SCAN relaxations of a search, in our DFT code (150 atoms): 29 s on 8 vCPUs (AMD EPYC).", "single points in HSE06, DD-PBE0, HISS, with the search for lower states, in our DFT code (150 atoms): 35 s on one H200.", "HSE06 relaxation and single point, in our DFT code (150 atoms): 19 s on one H200.", "single points in r²SCAN, HSE06, DD-PBE0, HISS, with the search for lower states, in our DFT code (150 atoms): 97 s on one H200.", "single points in HSE06, with the search for lower states, in our DFT code (150 atoms): 37 s on one H200."]}